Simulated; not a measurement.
{"formula": "SiC", "crystal": "3C-SiC", "space_group": "F-43m", "property": "how much a point defect lowers the lattice thermal conductivity", "of": {"defect": "Y on Si's site", "site": "4a (0, 0, 0)", "charge": 1, "unpaired_electrons": 2, "guest's_distance_from_that_site_in_r²SCAN_Å": 0.16, "masses_amu": {"Y": 88.9, "Si": 28.1}, "1e20_per_cm3_as_percent_of_the_atoms": 0.1}, "series": ["Defects on Si's site in 3C-SiC, at a charge of +1, as scatterers of heat", "Y on Si's site in 3C-SiC, at each charge, as a scatterer of heat", "Y on Si's site in different crystals, at a charge of +1, as a scatterer of heat"], "method": {"programs": "VASP 6.6.1 for the forces, phono3py 4.13 for three-phonon scattering and the Boltzmann equation, FourPhonon 1.3 for four-phonon scattering, and our own scripts for the sum over the three lowest branches, isotope scattering (by Tamura's formula), relaxations, force constants and T-matrix", "steps": ["The defect's spin and starting structure were taken from a separate search of ours in VASP, among several structures.", "It was relaxed in r²SCAN in supercells of 64 and 216 sites, and from r²SCAN's structure in HSE06 and in PBEsol in 64, each at that method's own lattice constants, in a uniform background charge, with its spin held. Since one k-point can distort a defect in the small supercell, r²SCAN relaxed it there with 4 symmetric ones, and the force that one alone then leaves was taken out of the other two methods' relaxations. Its distances and stretching constants are given for the large supercell in r²SCAN, and for the small one in the other two. ", "In each of those, force constants were calculated for the guest and its first neighbours, and for any far-moved or spin-bearing atoms and their neighbours, by moves of ±0.02 Å, with symmetry used for equivalent atoms. In r²SCAN's small supercell that was done for the nearest 17 atoms, out to about the second neighbours, and every method takes the outer ones' part from there. HSE06 and PBEsol take the change from the small supercell to the large one from r²SCAN. Further out, to about 8 Å, the change in the force constants comes from the defect's strain and the pure crystal's third-order constants.", "Each phonon's rate of scattering is the T-matrix's, which holds to all orders for one defect in an endless crystal (after Mingo and others, 2010). It's averaged over the defect's orientations, multiplied by the concentration, and added to the phonon's other rates. A rate that is given for a frequency is a weighted mean over the phonons within about 12% of it, each scaled to it as the fourth power (or within about 20% and as the square, for the pure crystal's). So near a sharp resonance it can be far from the rate at that very frequency. Mass and bonds interfere, so their separate parts don't add up to the whole. A resonance here is a frequency at which one scattering channel's phase shift rises through an odd multiple of π/2, where that channel scatters as strongly as it can. It may be sharp or very broad, and is counted only if the shift goes on by at least 0.1π before it falls back. The shifts are found with the crystal's spectrum smoothed over about 0.2% of its highest frequency, so a resonance that needs a sharper feature of that spectrum, such as a flat band's edge, isn't counted. In 200 tests on coarser grids of frequencies and wavevectors, 96% gave the same result within 3%. In the others the lowest resonance moved by up to 60%, or was found on only one grid.", "The pure crystal was relaxed in each method, at 0 K and with no thermal expansion. HSE06's was relaxed in r²SCAN with the hybrid's change in the forces and stress added, as found in a supercell of 64 atoms.", "Its harmonic force constants come from moving each atom by ±0.02 Å, in r²SCAN in a supercell of 216 atoms. HSE06's and PBEsol's are those, plus the method's own difference from r²SCAN in 64 atoms. Each supercell has one k-point, away from Γ, and a cutoff of 420 eV. The dipoles' long-range part has VASP's Born charges in PBEsol, and the electronic permittivity in r²SCAN from our DFT code. It's multiplied by 1.02 in HSE06 and 0.92 in PBEsol, as fitted to their distant force constants.", "Its third- and fourth-order constants were fitted to the forces in small, randomly shaken supercells, in r²SCAN and in PBEsol. HSE06 has no fit of its own. It takes r²SCAN's, with the third order multiplied by 1.02, the ratio of the two methods' cubic forces in one shaken supercell.", "The conductivity is the lattice's alone, with three-phonon, four-phonon and natural isotope scattering, and is a mean over directions unless one is named. Relaxation times were summed over a mesh of 29,791 wavevectors, except in the three lowest branches, which our own script summed over 6,000 distinct ones that crowd towards Γ. There the three- and four-phonon rates are interpolated, with the three-phonon ones near Γ calculated on meshes two and four times as fine. For longer waves than were calculated, both are taken to fall as the square of the frequency. What the full solution of the Boltzmann equation adds to the relaxation times' result was taken from a mesh of 9,261 wavevectors, and the tunnelling between branches was added."], "known_error": "This method missed our pass mark against measurements at 300 K. For 11 impurities that give few free carriers, r²SCAN's added thermal resistivity is typically off by a factor of 1.6, either way, where the mark was 1.5. The worst three are off by 2.5 to 3, and the conductivity itself typically by 22%. Of 21 pairs of their samples that differ clearly, 15 are in the right order. A twelfth impurity gave no result. It's much worse for dopants that give free carriers. For five in Si, 3C-SiC and GaN, the measured added resistivity is typically four times r²SCAN's, and can be far more, probably because the carriers' own scattering is left out. So these values aren't those of a crystal with that many free carriers. The change in the force constants is cut off beyond the nearest atoms, in every method alike. Against r²SCAN's own forces for a frozen sound wave, on ten dopants, that put the bonds' part of the scattering off by about 10% in the middle of the acoustic band, and by a typical factor of 1.5 (2.7 at worst) at the lowest frequencies tested, either way. Against published calculations of 12 defects, r²SCAN's added resistivity is within 40% for nine. For three shallow dopants it's about two to four times smaller than theirs, which we haven't explained."}, "results": {"r²SCAN": {"mean_conductivity_at_300_K_without_free_carriers_W_per_m_K": {"pure": 477, "1e17 per cm³": 472, "1e18 per cm³": 443, "1e19 per cm³": 336, "1e20 per cm³": 147, "1e21 per cm³": 36.6}, "defects_per_cm3_that_lower_it_by": {"a tenth": 1.6e+18, "half": 3.3e+19}, "with_1e20_defects_per_cm3": {"fall_at_300_K_percent": 69, "added_thermal_resistivity_at_300_K_m_K_per_kW": 4.7, "conductivity_at_300_K_with_part_of_the_scattering_W_per_m_K": {"the change of mass alone": 216, "the change of the bonds alone": 170}, "other_conductivities_W_per_m_K": {"at 200 K": {"pure": 921, "with_defects": 183}, "at 400 K": {"pure": 317, "with_defects": 125}, "at 600 K": {"pure": 190, "with_defects": 96.1}, "with boundaries that limit free paths to 20 nm, at 300 K": {"pure": 37.9, "with_defects": 28.7}, "with boundaries that limit free paths to 100 nm, at 300 K": {"pure": 115, "with_defects": 59.5}, "with boundaries that limit free paths to 1000 nm, at 300 K": {"pure": 282, "with_defects": 89.0}}, "below_which_half_of_the_heat_is_carried_by_relaxation_times_at_300_K": {"frequency_THz": {"pure": 5.7}, "free_path_nm": {"pure": 470}}, "mean_scattering_rates_of_phonons_at_300_K_per_ns": {"2 THz": {"by_the_defects": 3.7, "by_their_mass_alone": 0.37, "by_their_bonds_alone": 1.3, "in_the_pure_crystal": 1.9}, "3 THz": {"by_the_defects": 280, "by_their_mass_alone": 2.5, "by_their_bonds_alone": 11, "in_the_pure_crystal": 9.2}, "4 THz": {"by_the_defects": 520, "by_their_mass_alone": 14, "by_their_bonds_alone": 210, "in_the_pure_crystal": 8.1}, "6 THz": {"by_the_defects": 74, "by_their_mass_alone": 270, "by_their_bonds_alone": 250, "in_the_pure_crystal": 25}, "8 THz": {"by_the_defects": 110, "by_their_mass_alone": 100, "by_their_bonds_alone": 130, "in_the_pure_crystal": 28}, "12 THz": {"by_the_defects": 100, "by_their_mass_alone": 54, "by_their_bonds_alone": 81, "in_the_pure_crystal": 100}}}, "lowest_resonance": {"frequency_THz": 2.8}, "the_guest's_neighbours": [{"to": "2 C", "distance_Å": 2.21, "stretching_constant_eV_per_Å2": 10.6}, {"to": "2 C", "distance_Å": 2.24, "stretching_constant_eV_per_Å2": 8.8}], "Si's_neighbours_in_the_pure_crystal": [{"to": "4 C", "distance_Å": 1.89, "stretching_constant_eV_per_Å2": 10.0}], "principal_stiffnesses_against_moving_that_atom_alone_eV_per_Å2": {"Y": [15.6, 17.1, 18.7], "Si in the pure crystal": [26.3, 26.3, 26.3]}}}, "agreement": "Fewer than two methods gave a result, so there's nothing to compare.", "structure": {"host": {"cell_in_Å": {"r²SCAN": {"a": 4.354}, "HSE06": {"a": 4.344}, "PBEsol": {"a": 4.358}}, "sites_in_r²SCAN": [["Si", "4a", 0.0, 0.0, 0.0], ["C", "4c", 0.25, 0.25, 0.25]], "starting_structure": "a measured one from the Crystallography Open Database"}, "the_guest's_place_in_r²SCAN_as_fractions_of_the_cell": [0.007, 0.035, 0.993], "nearby_atoms_in_r²SCAN_in_Å_from_the_guest_with_x_along_a_and_y_in_the_plane_of_a_and_b": [["Y", 0.0, 0.0, 0.0], ["C", 1.2, -1.4, -1.2], ["C", -1.24, -1.36, 1.24], ["C", 1.31, 1.18, 1.38], ["C", -1.38, 1.18, -1.31], ["Si", 2.23, 2.09, 0.02], ["Si", -0.02, 2.09, -2.23], ["Si", 2.19, -0.18, -2.19], ["Si", -2.29, 2.09, 0.04], ["Si", -0.04, 2.09, 2.29], ["Si", -2.23, -0.18, 2.23], ["Si", -2.28, -0.18, -2.21], ["Si", 2.21, -0.18, 2.28], ["Si", 2.17, -2.37, 0.01], ["Si", -0.01, -2.37, -2.17], ["Si", -2.22, -2.36, 0.05], ["Si", -0.05, -2.36, 2.22]]}, "notes": {"on all the methods": ["These values are for this defect alone, spread at random, with no clusters or precipitates. The higher concentrations may be far more than the crystal can dissolve.", "A charged defect comes with free carriers or with other defects that balance its charge, and their own scattering is left out, as is any heat that carriers conduct. For a shallow dopant, the free carriers can scatter more than the dopant does.", "The charge's pull on the ions is included only within the supercell. In 16 tests in r²SCAN, carrying it on to 11 Å by Coulomb's law typically raised the added resistivity by about 10% (from −4 to +21%), so it's probably a little low here, unless other charges screen that pull. The rates at the lowest frequencies typically rose by half, and at most nearly threefold, while some others fell. In 56 more tests it moved the lowest resonance by over 10% in about a tenth, and at most by a factor of two.", "Scattering by the defect's spin, or by its hopping between equivalent distortions, is left out.", "Spin–orbit coupling is left out.", "In r²SCAN, the added resistivity at 1e20 per cm³ changes by 7.7% without the finest mesh of wavevectors, by relaxation times, and by 1.2% if the second neighbours' own force constants come from the strain alone.", "In the small supercell, one k-point leaves a force of up to 0.14 eV/Å in r²SCAN on the structure that was relaxed with several. So the defect feels its periodic images strongly there, and the other methods' differences from r²SCAN are less sure.", "The pure crystal's own force constants and scattering rates were calculated once beforehand, in 93 core-hours, which the runs below leave out.", "VASP prints its BRMIX warning once in a charged cell's first, rough run, since that starts from neutral atoms' density. That one is harmless."]}, "run_times": ["r²SCAN relaxation in VASP, 5 runs (64 to 216 atoms): 596 to 1,736 s each on 32 vCPUs (AMD EPYC, Intel Xeon).", "r²SCAN relaxation in VASP (64 atoms): 92 s on 16 vCPUs (AMD EPYC).", "r²SCAN force constants in VASP (64 atoms): 1,909 s on 16 vCPUs (Intel Xeon).", "the change in the force constants, and the supercell's stability, 4 runs: 1 to 2 s each on 4 vCPUs (AMD EPYC, Intel Xeon).", "r²SCAN force constants in VASP, 7 runs (216 atoms): 1,351 to 2,918 s each on 32 vCPUs (AMD EPYC, Intel Xeon).", "the T-matrix, and the Boltzmann equation in phono3py, 3 runs: 313 to 350 s each on 16 vCPUs (Intel Xeon).", "the scattering's phase shifts, for any resonances, 3 runs: 89 to 109 s each on 16 vCPUs (AMD EPYC).", "HSE06 relaxation in VASP (64 atoms): 372 s on 16 vCPUs (Intel Xeon).", "HSE06 single point, with the orbitals' phases, in VASP (64 atoms): 214 s on 16 vCPUs (AMD EPYC).", "HSE06 force constants in VASP, 2 runs (64 atoms): 1,569 to 1,676 s each on 16 vCPUs (AMD EPYC, Intel Xeon).", "PBEsol relaxation in VASP (64 atoms): 156 s on 16 vCPUs (AMD EPYC).", "PBEsol force constants in VASP (64 atoms): 551 s on 16 vCPUs (AMD EPYC)."]}